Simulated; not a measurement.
{"formula": "CrTe", "space_group": "P6_3/mmc", "property": "magnetic ground state among collinear orders", "method": {"name": "r²SCAN", "program": "dft", "known_error": "On metals of V to Ni other than oxides and halides in our tests, it told rightly whether a magnet has a net moment or is an antiferromagnet in 82 of 96, made strong magnets' net moments 14% too large on average, and gave moments to 13 of 22 that have no magnetic order. Its competing phases and elements may have used any of our builds. Put on one zero, their energies agreed within 0.13 meV per atom in nine of ten, but about one magnetic run in fifty ended in another state."}, "notes": ["The moments are spins alone, and a site's is that within a sphere whose radius is about 0.4 of its atom's shortest bond.", "The values with spin–orbit coupling rest on a further run, with no atom moved and the spins started along c. All the others leave it out.", "The polarisation is averaged over about 0.1 eV.", "r²SCAN can give a metal moments that are too large, or that the real one lacks, and can choose the wrong order.", "r²SCAN's large moments on Cr made several metals' volumes over 5% too large in our tests.", "r²SCAN puts the magnetic metals Cr, Fe and Co too low in energy beside many of their compounds, so this crystal's energy above the hull may be too high."], "caution": "Some of these results are doubtful; see the notes after them.", "values": {"magnetic_order": "ferromagnetic", "kind_of_order_is_decided_in_this_method": true, "net_moment_μB_per_formula_unit": 4.0, "magnetisation_T": 0.98, "site_moments_μB": {"Cr": 3.86, "Te": -0.16}, "spin_polarisation_at_fermi_level_percent": 100, "whole_band_gap_of_the_insulating_spin_eV": 1.06, "with_spin_orbit": {"sizes_of_spin_moments_μB": {"Cr": 3.86, "Te": 0.15}, "net_spin_moment_μB_per_formula_unit": 4.0}, "without_it_on_the_same_k_points": {"sizes_of_spin_moments_μB": {"Cr": 3.86, "Te": 0.16}, "net_spin_moment_μB_per_formula_unit": 4.0}, "list_of_orders": [{"order": "parallel spins", "energy_meV_per_magnetic_atom": 0}, {"order": "spins opposed in none of the Cr–Cr pairs at 3.22 Å, 1/3 at 4.13 Å and 1/3 at 5.23 Å", "energy_meV_per_magnetic_atom": 88}, {"order": "spins opposed in all of the Cr–Cr pairs at 3.22 Å, 2/3 at 4.13 Å and 1/3 at 5.23 Å", "energy_meV_per_magnetic_atom": 91}, {"order": "spins opposed in half of the Cr–Cr pairs at 3.22 Å, none at 4.13 Å and half at 5.23 Å", "energy_meV_per_magnetic_atom": 95}]}, "measured": ["The measured magnetic order is ferromagnetic, at 2 K, by vibrating-sample magnetometry, on a bulk crystal (Wu et al., Nature Communications, 2021).", "A real order can be non-collinear, or repeat over a longer distance than any of the few arrangements that are calculated.", "Measured: ordered moment 2.45 μB (NiAs type, for Cr).", "Measured: saturation magnetisation 0.31 T (hexagonal pyrrhotite structure, 298 K).", "Measured: saturation magnetisation 0.31 T (NiAs type, 293 K).", "Measured: saturation moment per atom 1.25 μB (0 K).", "Measured: saturation moment per atom 1.2 μB.", "Measured: saturation moment per atom 1.25 μB."], "structure": {"cell": {"a": 4.127, "c": 6.439}, "sites": [["Cr", "2a", 0, 0, 0], ["Te", "2c", "1/3", "2/3", 0.25]], "relaxed_in": "r²SCAN", "starting_structure": "a calculated one from the Open Quantum Materials Database"}, "ground_state": {"method": "r²SCAN", "program": "dft", "energy_above_hull_meV_per_atom": 30}, "notes_on_the_results": {"notes": ["By their coarse meshes of k-points, the list's energies can be several meV off.", "This is the lowest state found from seven collinear starts. The list's distances and energies, per Cr, are from rougher runs with fewer k-points, on the structure relaxed from parallel spins. With the two compared states relaxed and with the full k-points, the best other state (spins opposed in all of the pairs at 3.22 Å, 2/3 at 4.13 Å and 1/3 at 5.23 Å) lies 89 meV per Cr higher. The list leaves out further states, from +107 up.", "The Cr ions lie on a symmetry axis and, by a rough count from the net moment, may have their d level partly filled, and no run started from a Jahn–Teller distortion that alternates from ion to ion. So r²SCAN could have missed a gap that needs such a distortion, or an order of the orbitals or charges.", "It is a half-metal, with its gap in the minority spin."]}}